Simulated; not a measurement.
{"material": "ZnO with Mg on 50% of the cation sites, with the dopants in quasi-random arrangement 2, stress-free", "series": ["ZnO with 24 Mg on cation sites, in a cell of 48 formula units, stress-free: the dopants' arrangement changes", "ZnO with n Mg on cation sites, in a cell of 48 formula units, with the dopants in quasi-random arrangement 2, stress-free: the number n changes"], "method": "Plane-wave PAW DFT in our DFT code, with static nuclei, in a neutral periodic cell of 48 formula units, Zn24Mg24O48. Structures were searched with the learned potential PET-MAD, which also proposed the steps, and relaxed on r²SCAN+rVV10's forces at the k-point (¼, ¼, ¼). Values in r²SCAN, PBEsol and LDA are each relaxed again in that functional, on its own lattice, and HSE06's are single points on the r²SCAN+rVV10 structures. Energies, gaps and charges are taken on four k-points that include Γ, after a search for lower electronic states, which also tries spin in the main method, and in the others if the gap is narrow. A gap is between the last filled and the first empty level there, a defect's included. The smooth cutoff is centred at 570 eV, or 510 eV in HSE06. The cell's size and c/a are free, and it keeps its hexagonal shape. The cations are in one fixed quasi-random arrangement. Coordinations are Hoppe's effective ones, with their weighted bond lengths. The dopants' and vacancies' sites aren't searched again in the reversed state, so it can differ in energy. Uniform reversal is a climbing elastic band on which the columns of atoms along c are held in step. The atoms are otherwise free. A barrier is its top over the starting state. That top wasn't tested for a second unstable direction, so a lower way may lie beside it. The polarisation is half the charge that a reversal moves along c, by Berry phases. Those phases, and the images' and the reversed state's energies, are at (¼, ¼, ¼). The steepest slope is the field along c at which the band's own path would run downhill throughout. Nothing is relaxed in a field, so it only estimates the intrinsic coercive field. Real films switch by nuclei and moving walls, at lower fields. The free path holds no atoms, and its barrier depends on the cell's size. It was searched with PET-MAD, on which its way between the saddles rests. The other methods have only the saddle that is highest in the main one.", "known_errors": ["The checks against measurements give mean differences, for r²SCAN+rVV10 unless another method is named. Our marks were set beforehand. A value's is in brackets, and changes between compositions or stresses have to be within 50% of their size, with 80% going the right way.", "The polarisation, against the remanent one of AlScN, AlBN, AlYN, AlGdN, GaScN and ZnMgO films: 7% off on 15 values (mark 10%); the changes are 37% off; 6 of 6 go the right way. This met our marks.", "The steepest slope of a uniform reversal's energy against its polarisation, in stress-free cells, against alloy films' coercive fields: 4.0 times as large on 9 values (mark 50%). This missed our marks. In clamped AlScN it's 6 times. Films switch by nuclei and moving walls.", "That slope's relative changes, against those of coercive fields: the changes are 39% off; 12 of 14 go the right way. This met our marks.", "Barriers have no measured values. Other dopants weren't checked, nor the effects of vacancies.", "VASP's r²SCAN+rVV10 differs by 1% on 6 barriers (of 228 meV per formula unit on average).", "In undoped crystals, on 24 barriers (of 409 meV per formula unit on average), the differences from the RPA are 3% for r²SCAN+rVV10, 4% for r²SCAN, 8% for PBEsol, 4% for LDA and 2% for HSE06.", "The free path is searched twice, the second time harder, and the lower sound one is kept. ", "Our DFT code warns that the Berry phases' mesh is coarse, but 2×2×4 k-points changed 7 polarisations by 0.2% at most.", "Another quasi-random arrangement of the dopants changed 12 uniform barriers by 4% on average, and 19 meV per formula unit at most."], "starting_state": {"r²SCAN+rVV10": {"a_A": 3.247, "c_A": 5.133, "c_over_a": 1.581, "mean_u": 0.3853, "least_and_most_buckling_of_a_column_A": [0.58, 0.59], "volume_per_cation_site_A3": 23.43, "by_element": {"Mg": {"coordination": 4.0, "bond_A": 1.963, "bader_charge_e": 1.73}, "Zn": {"coordination": 4.0, "bond_A": 1.973, "bader_charge_e": 1.27}, "O": {"coordination": 4.0, "bond_A": 1.968, "bader_charge_e": -1.5}}}, "gap_eV": {"r²SCAN+rVV10": 2.41, "HSE06": 3.7}}, "uniform_reversal": {"by the layered hexagonal structure": {"motion": "Each buckled layer flattens, and buckles the other way.", "barrier_meV_per_formula_unit": {"r²SCAN+rVV10": 31.0, "r²SCAN": 37.5, "PBEsol": 35.2, "LDA": 31.5, "HSE06": 45.2}, "polarisation_uC_per_cm2": {"r²SCAN+rVV10": 80.6, "r²SCAN": 80.6, "PBEsol": 80.6, "LDA": 82.7}, "steepest_slope_as_a_field_there_and_back_MV_per_cm": {"r²SCAN+rVV10": [9.3, 9.3], "r²SCAN": [10.4, 10.4], "PBEsol": [9.5, 9.5], "LDA": [9.2, 9.2]}, "reversed_state's_energy_meV_per_formula_unit": {"r²SCAN+rVV10": -0.2, "r²SCAN": -0.2, "PBEsol": -0.3, "LDA": -0.3}, "r²SCAN+rVV10": {"anions'_mean_travel_against_the_cations_A": 1.177, "effective_charge_of_an_anion_over_that_travel_e": -2.0, "images": {"charge_switched_uC_per_cm2": [0.0, 6.5, 14.3, 24.3, 37.3, 58.3, 80.5, 102.9, 123.7, 136.9, 146.9, 154.7, 161.2], "energy_meV_per_formula_unit": [0.0, 4.8, 15.3, 26.2, 31.0, 21.5, 6.0, 21.3, 30.6, 25.9, 15.1, 4.6, -0.2], "largest_force_left_eV_per_A": 0.04}}, "top": {"r²SCAN+rVV10": {"a_A": 3.37, "c_A": 4.618, "c_over_a": 1.37, "mean_u": 0.4423, "least_and_most_buckling_of_a_column_A": [0.26, 0.27], "volume_per_cation_site_A3": 22.71, "by_element": {"Mg": {"coordination": 4.2, "bond_A": 1.99, "bader_charge_e": 1.74}, "Zn": {"coordination": 4.0, "bond_A": 1.984, "bader_charge_e": 1.28}, "O": {"coordination": 4.1, "bond_A": 1.988, "bader_charge_e": -1.51}}}, "gap_eV": {"r²SCAN+rVV10": 2.55, "HSE06": 3.78}}}}, "lowest_free_path_found": {"search": "PET-MAD relaxed 10 paths, towards 1 reversed state. The one that was kept, by its r²SCAN+rVV10 top, began as the route by the layered hexagonal structure, taken as a moving front. It has 2 high summits in PET-MAD, of which r²SCAN+rVV10 refined 1.", "barrier_meV_per_formula_unit": {"r²SCAN+rVV10": 30.9, "r²SCAN": 37.5, "PBEsol": 35.1, "LDA": 31.4, "HSE06": 45.2}, "note": "Its columns are in step at its top, as at a saddle of uniform reversal, though a single atom can lead the motion there.", "r²SCAN+rVV10": {"barrier_eV_per_cell": 1.48, "columns_at_the_top": {"under a fifth of the way": 0, "on their way": 24, "over four fifths of the way": 0}}, "top": {"r²SCAN+rVV10": {"a_A": 3.371, "c_A": 4.616, "c_over_a": 1.369, "mean_u": 0.4425, "least_and_most_buckling_of_a_column_A": [0.26, 0.27], "volume_per_cation_site_A3": 22.71, "by_element": {"Mg": {"coordination": 4.2, "bond_A": 1.99, "bader_charge_e": 1.74}, "Zn": {"coordination": 4.0, "bond_A": 1.984, "bader_charge_e": 1.28}, "O": {"coordination": 4.1, "bond_A": 1.988, "bader_charge_e": -1.51}}}, "gap_eV": {"r²SCAN+rVV10": 2.55, "HSE06": 3.78}}}, "changes": {"from": "ZnO with Mg on 50% of the cation sites, stress-free", "the barrier to uniform reversal by the layered hexagonal structure, in meV per formula unit": {"r²SCAN+rVV10": 0.0, "r²SCAN": -0.1, "PBEsol": -0.2, "LDA": -0.2, "HSE06": -0.2, "methods_agree_on_the_sign": "too close to tell"}, "the barrier on the lowest free path found, in meV per formula unit": {"r²SCAN+rVV10": -0.1, "r²SCAN": 0.0, "PBEsol": -0.2, "LDA": -0.2, "HSE06": 0.0, "methods_agree_on_the_sign": "too close to tell"}, "the polarisation that reverses by the layered hexagonal structure, in μC/cm²": {"r²SCAN+rVV10": 0.0, "r²SCAN": 0.0, "PBEsol": 0.0, "LDA": 0.0, "methods_agree_on_the_sign": "too close to tell"}}, "r²SCAN+rVV10_structure_at_the_top_by_the_layered_hexagonal_structure": {"cell_A": [[10.11, 0.0, 0.0], [0.0, 11.674, 0.0], [0.0, 0.0, 9.235]], "fractional_positions": {"Mg": "0.0013 0.0016 0.9752; 0.0011 0.1686 0.7239; 0.0022 0.4990 0.9777; 0.0029 0.6637 0.2353; 0.9986 0.6704 0.7360; 0.3322 0.9985 0.9879; 0.5013 0.2507 0.9797; 0.3347 0.1694 0.2261; 0.4997 0.4170 0.2286; 0.3328 0.0025 0.4839; 0.3312 0.5008 0.9810; 0.5032 0.7494 0.9847; 0.4988 0.9155 0.2376; 0.4974 0.7494 0.4866; 0.5019 0.9188 0.7347; 0.6644 0.1694 0.2396; 0.8359 0.4170 0.2249; 0.6669 0.9998 0.4788; 0.6687 0.1644 0.7314; 0.6672 0.5024 0.9809; 0.8356 0.9185 0.2303; 0.8352 0.7500 0.4772; 0.6696 0.6675 0.7254; 0.8290 0.9135 0.7410", "Zn": "0.1610 0.2514 0.9910; 0.9998 0.1639 0.2464; 0.1647 0.4201 0.2374; 0.9980 0.9952 0.4962; 0.1718 0.2503 0.4798; 0.1675 0.4143 0.7339; 0.1672 0.7517 0.9881; 0.1647 0.9194 0.2363; 0.9981 0.4988 0.4945; 0.1672 0.7492 0.4827; 0.1684 0.9159 0.7349; 0.4958 0.2523 0.4930; 0.3294 0.1673 0.7461; 0.4999 0.4169 0.7430; 0.3333 0.6651 0.2332; 0.3344 0.5006 0.4899; 0.3336 0.6707 0.7380; 0.6649 0.0006 0.9941; 0.8366 0.2452 0.9894; 0.8316 0.2537 0.4825; 0.8334 0.4117 0.7460; 0.8298 0.7470 0.9951; 0.6656 0.6616 0.2457; 0.6675 0.4952 0.4904", "O": "0.0008 0.0023 0.1942; 0.1630 0.2513 0.2134; 0.0003 0.1641 0.4704; 0.1662 0.4189 0.4609; 0.9968 0.9980 0.7195; 0.1697 0.2500 0.7001; 0.0010 0.1680 0.9423; 0.1677 0.4151 0.9529; 0.0016 0.5007 0.1949; 0.1667 0.7517 0.2099; 0.0014 0.6634 0.4558; 0.1657 0.9179 0.4590; 0.9977 0.5008 0.7190; 0.1666 0.7498 0.7041; 0.9988 0.6687 0.9572; 0.1680 0.9165 0.9551; 0.3338 0.9998 0.2077; 0.5021 0.2511 0.1962; 0.3364 0.1674 0.4452; 0.4995 0.4169 0.4501; 0.3346 0.0025 0.7060; 0.4987 0.2494 0.7187; 0.3307 0.1664 0.9691; 0.4998 0.4186 0.9636; 0.3318 0.4996 0.1995; 0.5030 0.7489 0.2067; 0.3336 0.6653 0.4551; 0.4979 0.9157 0.4570; 0.3348 0.5017 0.7137; 0.5004 0.7520 0.7066; 0.3341 0.6686 0.9588; 0.5001 0.9171 0.9573; 0.6654 0.0014 0.2182; 0.8344 0.2472 0.2118; 0.6630 0.1692 0.4604; 0.8346 0.4189 0.4452; 0.6679 0.9990 0.6973; 0.8324 0.2507 0.7025; 0.6685 0.1647 0.9528; 0.8332 0.4140 0.9681; 0.6672 0.5004 0.1990; 0.8330 0.7482 0.2198; 0.6650 0.6640 0.4695; 0.8347 0.9174 0.4499; 0.6683 0.4972 0.7145; 0.8351 0.7514 0.6950; 0.6681 0.6677 0.9443; 0.8308 0.9149 0.9636"}}, "run_times": ["one route's r²SCAN+rVV10 relaxations and elastic bands in our DFT code, with starts and steps from PET-MAD (96 atoms): 783 s on 8 vCPUs (Intel Xeon).", "a search for paths with PET-MAD, and its r²SCAN+rVV10 saddles in our DFT code, 2 runs (96 atoms): 1,404 to 4,497 s each on 16 vCPUs (Intel Xeon).", "r²SCAN+rVV10 single points in our DFT code, with a search for lower electronic states and Bader charges (96 atoms): 708 s on 8 vCPUs (AMD EPYC).", "the phases, bands and saddle relaxed again in r²SCAN, in our DFT code, with steps from PET-MAD (96 atoms): 480 s on 8 vCPUs (Intel Xeon).", "r²SCAN single points in our DFT code, with a search for lower electronic states (96 atoms): 106 s on 8 vCPUs (AMD EPYC).", "the phases, bands and saddle relaxed again in PBEsol, in our DFT code, with steps from PET-MAD (96 atoms): 429 s on 8 vCPUs (Intel Xeon).", "PBEsol single points in our DFT code, with a search for lower electronic states (96 atoms): 105 s on 8 vCPUs (Intel Xeon).", "the phases, bands and saddle relaxed again in LDA, in our DFT code, with steps from PET-MAD (96 atoms): 321 s on 8 vCPUs (Intel Xeon).", "LDA single points in our DFT code, with a search for lower electronic states (96 atoms): 95 s on 8 vCPUs (Intel Xeon).", "HSE06 single points in our DFT code, with a search for lower electronic states (96 atoms): 1,168 s on 16 vCPUs (Intel Xeon).", "r²SCAN+rVV10 single points in our DFT code, with a search for lower electronic states and Berry phases (96 atoms): 134 s on 8 vCPUs (AMD EPYC).", "r²SCAN single points in our DFT code, with a search for lower electronic states and Berry phases (96 atoms): 154 s on 8 vCPUs (AMD EPYC).", "PBEsol single points in our DFT code, with a search for lower electronic states and Berry phases (96 atoms): 135 s on 8 vCPUs (Intel Xeon).", "LDA single points in our DFT code, with a search for lower electronic states and Berry phases (96 atoms): 154 s on 8 vCPUs (Intel Xeon)."]}